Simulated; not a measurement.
{"molecule": "SnMe3(Me-amd)", "what": "The cross section and rate for the ionisation of (N,N'-dimethylacetamidinato)trimethyltin by electrons, with its polarisability, in the gas", "formula": "C7H18N2Sn", "ligands": {"Me": "methyl", "Me-amd": "N,N'-dimethylacetamidinato"}, "about": "Each species is calculated as one molecule in vacuum, in its lowest form found. Molecules are chosen to fill series, and some have never been made.", "series": ["The ions of MMe3(Me-amd), in the gas", "The ions of SnMe3X, in the gas"], "method": {"structure": "The lowest form found of the neutral, a singlet, from starts that the learned potential OrbMol-v2 proposed. It was relaxed in ωB97X-D3(BJ), in PySCF.", "cross_section": "The binary-encounter-Bethe (BEB) model of Kim and Rudd (Phys. Rev. A 50, 3954), a formula with no fitted constant, on the binding and kinetic energies of Hartree–Fock orbitals from PySCF 2.15.1. Those are in def2-TZVP. The level with the largest share (99%) of the orbital that ωB97X-D3(BJ)'s ion lacks is moved to ωB97M-V's vertical ionisation energy, as is any that lies above that, and the others keep Hartree–Fock's energies, which are often too deep. The rates depend strongly on those levels, so they're rougher than the peak. It's the total over all the ions that a collision gives, but leaves out excitation followed by autoionisation. Orbitals of like energies are listed together. Atoms beyond Ne have that basis uncontracted, and SBKJC core potentials, after Huo and Kim (Chem. Phys. Lett. 319, 576). Ionisation from those cores is left out.", "on_G₀W₀'s_levels": "The same sum, on ωB97X-D3(BJ)'s orbitals in that basis, with their binding energies from PySCF's G₀W₀ (density-fitted, by analytic continuation), and with no level moved. Each estimates a band of the photoelectron spectrum, without spin–orbit coupling, though beyond about 20 eV a real band often breaks up into satellites. Levels that DFT puts deeper than 40 eV only keep DFT's energies, and are marked so. A level's make-up is Löwdin's, in the free atoms' orbitals.", "dipole_and_polarisability": "ωB97M-V without its VV10 term, in PySCF, with all electrons in x2c-TZVPPall and diffuse functions. The polarisability is the electronic part alone, from the dipole in small static fields."}, "checks_against_measurements": ["On 13 measured peak cross sections of main-group molecules (etchants, CO2 and halides of Si, Ga, Ge and Sn), BEB on Hartree–Fock's levels is off by a mean of 1.54 Å² (20.6%), and it misses the limits that were set beforehand (20% in values, 50% in their differences, and 85% of those with the right sign). Its mean signed error is -9.8%, and its largest is 3.71 Å². Its differences between related molecules are 38% off, and 10 of the 11 that are clearly not zero have the right sign. On those 13, BEB on G₀W₀'s levels is off by 22.7%, and misses the limits too. On 7 more (alcohols, oxides of nitrogen and C2H2), which are too few to judge, the two are off by 12.5% and 20.6%, or 16.1% and 19.5% with a rough value for SiMe4.", "The rates, and the cross sections away from the peak, aren't checked.", "On 240 measured photoelectron bands up to 20 eV, of 50 small closed-shell molecules with no metal (matched in order), G₀W₀ is off by a mean of 0.24 eV (1.6%) and at most 1.0 eV, which passes the limit of 3% that was set beforehand. On 58 measured first bands of closed shells, many with heavy atoms, G₀W₀ is off by a mean of 0.15 eV (1.3%) and at most 0.5 eV, which passes the limit of 3% that was set beforehand. Radicals' aren't checked.", "On 16 measured polarisabilities (of hydrides, halides, three metallocenes and OsO4), ωB97M-V is off by a mean of 0.31 Å³ (3.6%), which passes the limit of 6% that was set beforehand, as do its trends. It had no case like this one, so this counts as unchecked."], "vertical_ionisation_energy_eV": {"ωB97M-V": 7.47, "PBE0-D3(BJ)": 7.31, "r²SCAN-D4": 7.23, "B2GP-PLYP-D3(BJ)": 7.54}, "Hartree–Fock_orbitals_[binding_eV,kinetic_eV,electrons]": [[8.6, 43.7, 2, "moved to the ionisation energy"], [9.8, 34.3, 2], [10.4, 26.7, 2], [10.8, 37.2, 2], [12.1, 37.9, 2], [12.5, 33.3, 2], [14.1, 29.3, 2], [14.4, 25.7, 4], [14.6, 28.7, 4], [14.7, 25.1, 4], [14.9, 33.2, 2], [15.1, 27.2, 2], [15.2, 22.5, 2], [15.6, 26.6, 2], [15.7, 29.5, 2], [17.0, 25.8, 2], [17.7, 33.7, 4], [19.5, 38.4, 2], [23.8, 41.4, 2], [24.5, 32.7, 4], [25.2, 30.2, 2], [25.9, 37.0, 2], [27.0, 38.2, 2], [31.2, 49.9, 2], [34.1, 48.6, 2], [305.6, 436.0, 14], [422.4, 601.9, 4]], "BEB_cross_section_Å²": {"8 eV": 0.11, "10 eV": 0.568, "12 eV": 1.56, "15 eV": 3.72, "20 eV": 9.71, "30 eV": 18.4, "50 eV": 25.6, "70 eV": 27.1, "100 eV": 26.2, "200 eV": 20.6, "500 eV": 12.0, "1000 eV": 7.25}, "its_peak": {"eV": 73, "Å²": 27.1}, "BEB_rate_coefficient_for_Maxwellian_electrons_m³_per_s": {"kT = 2 eV": {"value": 9.3e-16, "with_the_methods'_highest_and_lowest_ionisation_energies": [9e-16, 1e-15]}, "kT = 3 eV": {"value": 6.2e-15, "with_the_methods'_highest_and_lowest_ionisation_energies": [6.1e-15, 6.5e-15]}, "kT = 5 eV": {"value": 3.7e-14, "with_the_methods'_highest_and_lowest_ionisation_energies": [3.6e-14, 3.8e-14]}, "kT = 10 eV": {"value": 1.9e-13, "with_the_methods'_highest_and_lowest_ionisation_energies": [1.9e-13, 1.9e-13]}}, "on_G₀W₀'s_levels": {"G₀W₀_levels_[binding_eV,kinetic_eV,electrons,make-up]": [[7.8, 45.7, 2, "82% N 2p"], [8.9, 41.3, 2, "40% N 2p, 38% C 2p"], [9.9, 27.7, 2, "71% C 2p"], [9.9, 33.2, 2, "50% C 2p, 21% N 2p"], [11.0, 38.7, 2, "42% N 2p, 29% C 2p"], [11.5, 33.8, 2, "43% C 2p, 33% N 2p"], [13.2, 30.9, 2, "57% C 2p, 35% H 1s"], [13.5, 26.3, 4, "59% C 2p, 38% H 1s"], [13.7, 29.0, 6, "57% C 2p, 33% H 1s"], [13.8, 24.9, 2, "59% C 2p, 37% H 1s"], [13.9, 31.3, 2, "55% C 2p, 32% H 1s"], [14.3, 27.0, 6, "59% C 2p, 26% H 1s"], [14.6, 27.2, 2, "55% C 2p, 30% H 1s"], [15.5, 26.1, 2, "56% C 2p, 20% H 1s"], [16.1, 34.0, 4, "47% C 2p, 26% N 2p"], [17.4, 37.4, 2, "33% C 2p, 24% N 2p"], [21.1, 42.9, 2, "31% C 2s, 30% H 1s"], [21.5, 33.6, 4, "52% C 2s, 40% H 1s"], [22.0, 30.7, 2, "50% C 2s, 36% H 1s"], [22.7, 37.7, 2, "39% C 2s, 26% H 1s"], [23.5, 39.2, 2, "49% C 2s, 26% H 1s"], [26.4, 50.4, 2, "43% N 2s, 25% C 2p"], [28.7, 49.1, 2, "41% N 2s, 34% C 2s"], [279.6, 435.5, 14, "99% C 1s", "DFT's"], [391.3, 601.3, 4, "100% N 1s", "DFT's"]], "BEB_cross_section_Å²": {"8 eV": 0.0317, "10 eV": 0.597, "12 eV": 1.97, "15 eV": 5.03, "20 eV": 12.0, "30 eV": 21.8, "50 eV": 29.3, "70 eV": 30.5, "100 eV": 29.3, "200 eV": 22.9, "500 eV": 13.2, "1000 eV": 7.95}, "its_peak": {"eV": 70, "Å²": 30.5}, "BEB_rate_coefficient_for_Maxwellian_electrons_m³_per_s": {"kT = 2 eV": 1.1e-15, "kT = 3 eV": 7.5e-15, "kT = 5 eV": 4.5e-14, "kT = 10 eV": 2.2e-13}, "agreement": "Its first level, at 7.82 eV, is 5% above ωB97M-V's vertical ionisation energy. Its peak is 13% above that on Hartree–Fock's levels, and its rate at kT = 3 eV is 23% above theirs."}, "in_ωB97M-V": {"dipole_moment_D": 1.71, "mean_polarisability_Å³": 21.5}, "atoms_in_ωB97X-D3(BJ)_Å": "Sn 0.000 0.000 0.000; C 1.724 -1.212 -0.268; H 2.591 -0.803 0.273; H 1.514 -2.223 0.112; H 1.964 -1.290 -1.338; C 0.140 0.943 1.926; H 1.016 1.611 1.942; H 0.267 0.203 2.731; H -0.751 1.550 2.146; C -0.338 1.514 -1.452; H -1.422 1.659 -1.572; H 0.116 2.469 -1.149; H 0.076 1.202 -2.421; C -2.528 -1.267 1.481; N -1.704 -1.159 0.298; C -1.960 -1.848 -0.848; C -3.158 -2.767 -0.890; N -1.126 -1.637 -1.810; C -1.258 -2.291 -3.095; H -2.115 -0.615 2.264; H -3.571 -0.947 1.307; H -2.555 -2.293 1.892; H -4.080 -2.200 -0.692; H -3.076 -3.537 -0.108; H -3.256 -3.265 -1.862; H -2.205 -2.043 -3.610; H -1.191 -3.393 -3.027; H -0.438 -1.958 -3.750", "run_times": ["ωB97X-D3(BJ) relaxations of a neutral species, with its vibrations, and its single points in four functionals and with spin–orbit coupling, and its ions at that structure, its Hartree–Fock orbitals and its dipole in small fields, in PySCF (28 atoms): 1,221 s on 16 vCPUs (AMD EPYC).", "ωB97X-D3(BJ) single points of a neutral and its cation, with the neutral's Hartree–Fock orbitals and G0W0 levels, in PySCF (28 atoms): 398 s on 16 vCPUs (AMD EPYC)."]}